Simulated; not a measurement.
{"formula": "AgHfGeO5", "space_group": "C2/c", "property": "altermagnetism and spin splitting", "method": {"name": "r²SCAN", "program": "dft", "known_error": "Its classing of a given order agreed with a second analysis for all 137 antiferromagnets in our tests, so it is as sure as the calculated order and structure."}, "notes": ["These values belong to the calculated collinear order, which may well not be the real one, and another order would have others.", "The values leave out spin–orbit coupling.", "The remaining notes are on the crystal's structure and ground state.", "r²SCAN can choose the wrong magnetic order, or give one to a crystal that really has none."], "caution": "The crystal's structure or ground state is in some doubt; see the notes after the results.", "structure": {"cell": {"a": 6.477, "b": 9.158, "c": 7.646, "beta": 113.1}, "sites": [["Ag", "4e", 0, 0.3193, 0.25], ["Hf", "4a", 0, 0, 0], ["Ge", "4e", 0, 0.6877, 0.25], ["O", "4e", 0, 0.0873, 0.25], ["O", "8f", 0.1389, 0.1931, 0.6484], ["O", "8f", 0.1788, 0.4238, 0.9279]], "relaxed_in": "r²SCAN", "starting_structure": "a calculated one from the Alexandria database"}, "values": {"is_altermagnet": false, "largest_spin_moment_within_a_sphere_μB": 0.43}, "ground_state": {"method": "r²SCAN", "program": "dft", "energy_above_hull_meV_per_atom": 91, "magnetic_order": "antiferromagnetic"}, "notes_on_the_results": {"notes": ["In the calculated order, spins are opposed in half of the Ag–Ag pairs at 4.12 Å and in none at 5.06 Å. The real crystal's pattern can be another.", "It isn't an altermagnet, since a translation takes one spin's atoms to the other's, which makes the two spins' bands the same at every k-point. None of the orders that were searched is one.", "The remaining notes are on the crystal's structure and ground state.", "Without a U, the gap in r²SCAN of a compound with moments on an open d shell can be several times too narrow."]}}